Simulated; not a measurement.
{"formula": "Ba3LuB9O18", "space_group": "P6_3/m", "property": "electric field gradients and quadrupole couplings", "method": {"name": "r²SCAN", "program": "dft", "known_error": "In our tests on 74 crystals, 83 quadrupole couplings of various elements lay typically 10% from the measured ones, and within 25% four times in five, though small ones can be far off."}, "notes": ["The gradients are for atoms at rest. Vzz is the tensor's principal value of largest size. A coupling is the size of eQVzz/h, for the isotope's tabulated quadrupole moment Q (Stone, IAEA, INDC(NDS)-0833, 2021). A site's number counts its element's sites in the structure's order.", "Spin–orbit coupling is left out, which can move the gradients at and beside Lu. In our tests it moved some heavy elements' by next to nothing, and Bi's in Bi₂Se₃ by over half.", "The remaining notes are on the crystal's structure and ground state.", "The gap in r²SCAN is typically 20 to 30% too narrow, by our tests."], "structure": {"cell": {"a": 7.202, "c": 16.701}, "sites": [["Ba", "2a", 0, 0, 0.25], ["Ba", "4f", "1/3", "2/3", 0.1291], ["Lu", "2b", 0, 0, 0], ["B", "6h", 0.495, 0.1161, 0.25], ["B", "12i", 0.1661, 0.4481, 0.5812], ["O", "6h", 0.0823, 0.415, 0.25], ["O", "6h", 0.4576, 0.2901, 0.25], ["O", "12i", 0.0066, 0.2471, 0.5813], ["O", "12i", 0.1223, 0.6174, 0.5805]], "relaxed_in": "r²SCAN", "starting_structure": "a calculated one from the Materials Project"}, "values": {"sites": {"Ba1": {"Vzz_1e21_V_per_m2": 17.9, "asymmetry": 0.0, "isotope": "137Ba", "quadrupole_coupling_size_MHz": 102, "highest_NQR_line_MHz": 51.0}, "Ba2": {"Vzz_1e21_V_per_m2": 5.49, "asymmetry": 0.0, "isotope": "137Ba", "quadrupole_coupling_size_MHz": 31.3, "highest_NQR_line_MHz": 15.7}, "Lu": {"Vzz_1e21_V_per_m2": -12.1, "asymmetry": 0.0, "isotope": "175Lu", "quadrupole_coupling_size_MHz": 1020, "highest_NQR_line_MHz": 219}, "B1": {"Vzz_1e21_V_per_m2": 2.55, "asymmetry": 0.68, "Vzz_axis": "along c", "isotope": "11B", "quadrupole_coupling_size_MHz": 2.51, "highest_NQR_line_MHz": 1.35}, "B2": {"Vzz_1e21_V_per_m2": 2.58, "asymmetry": 0.61, "Vzz_axis": "along c", "isotope": "11B", "quadrupole_coupling_size_MHz": 2.54, "highest_NQR_line_MHz": 1.34}, "O1": {"Vzz_1e21_V_per_m2": -5.9, "asymmetry": 0.33, "isotope": "17O", "quadrupole_coupling_size_MHz": 3.65, "highest_NQR_line_MHz": 1.07}, "O2": {"Vzz_1e21_V_per_m2": 7.84, "asymmetry": 0.42, "isotope": "17O", "quadrupole_coupling_size_MHz": 4.85, "highest_NQR_line_MHz": 1.41}, "O3": {"Vzz_1e21_V_per_m2": -6.08, "asymmetry": 0.41, "isotope": "17O", "quadrupole_coupling_size_MHz": 3.76, "highest_NQR_line_MHz": 1.09}, "O4": {"Vzz_1e21_V_per_m2": 7.82, "asymmetry": 0.44, "isotope": "17O", "quadrupole_coupling_size_MHz": 4.84, "highest_NQR_line_MHz": 1.4}}}, "ground_state": {"method": "r²SCAN", "program": "dft", "energy_above_hull_meV_per_atom": 3, "magnetic_order": "none"}, "notes_on_the_results": {"notes": ["By Löwdin's projections, B1's p orbital along the axis of Vzz holds 0.53 electrons, and the two across it 0.63 each on average; B2's p orbital along the axis of Vzz holds 0.53 electrons, and the two across it 0.63 each on average. These counts move charge from anions to cations, so they compare only between sites with like neighbours, and to about 0.03 electron. In our tests an imbalance of under 0.2 electron followed the gradient poorly."]}, "run_times": {"this_property": ["r²SCAN single point with electric field gradients (62 atoms, 75 k-points): 13 s on 16 vCPUs (AMD EPYC).", "r²SCAN single point (62 atoms, 75 k-points): 21 s on 16 vCPUs (AMD EPYC).", "Together these used 9.1 vCPU-minutes."]}}